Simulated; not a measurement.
{"what": "The least recoil energy that knocks Cl off a surface, as in sputtering and in the ion step of plasma atomic layer etching", "surface": "bare Mo(110), then modified (added Cl: 9 in the cell, or 10.7 per nm²)", "kick": "It's given to the Cl atom, along the outward normal.", "series": "Other records change the material, its ending, the modifier, its coverage, the kicked atoms or the angle.", "method": "Born–Oppenheimer molecular dynamics in plane-wave PAW DFT, with r²SCAN in VASP, a cutoff of 400 eV and no dipole correction. It has a shifted 2×2 mesh, Gaussian smearing of 0.2 eV, whose free energy it follows, and the PAW files Cl and Mo.", "search": "The kicked atoms are given one common velocity, and the rest start still, at 0 K. Velocity Verlet moves them on VASP's forces, with no thermostat and a time step that keeps each move under about 0.1 Å. As bonds stretch, the electrons are solved again from spin-polarised starts, and a lower state is taken. A trial near the threshold then goes back to about where that state became the lower. The energy that it still gains is added to the outward motion of the kicked atoms and their ligands. A trial ends once the leading atom has turned back, or has come clear, with whatever it carries, by 2.5 Å more than the covalent radii's sum and at least 4 Å, or by 0.8 Å less once it's over the whole slab and pulled by under 0.2 eV/Å. One that does neither in 1.6 ps or 700 steps, or that nears the slab's next image, counts as not leaving. One that is clear counts as leaving if it has energy to spare. That is its kinetic energy along the normal, less the binding that remains and the numerical drift of the total energy, of which a hot molecule, or one with atoms that weren't kicked, is charged only its rise's share. The binding comes from the slab and the fragment calculated apart, each neutral and as it stands. Kicks are tried until one that takes it off and one that doesn't lie within 6%. That assumes that a stronger kick never does less, which can fail where the atom runs into others or can take them with it. Where that seemed likely, a weaker kick was tried too.", "limits": "This is one site and one direction, and counts only the first flight. What leaves is taken to be neutral, and the electrons stay in their lowest state that was found. Their total spin is free to change, which a real flight may be too quick for, and would then cost more. There are no vibrations, which would spread the threshold, and no spin–orbit coupling, which would lower it for a heavy open-shell atom. It isn't the ion energy at which sputtering begins, since an ion passes on only part of its energy, and that has to be turned outwards.", "check_against_measurements": "Three thresholds in r²SCAN were checked against electron-beam damage. A threshold's largest part is the energy to free an atom, which was checked by 24 elements' cohesive energies, without zero-point or spin–orbit terms. In r²SCAN those are a mean of 0.36 eV (6%) off, and the differences between elements 0.51 eV (25%), of which 94% have the right sign. The three thresholds meet the marks that were set beforehand, but those differences miss theirs, of 20%, so a comparison between elemental solids is rough. Its bonds to other elements weren't checked.", "slab": "Mo₆₀Cl₉, over 84 Å². The slab was cut from the bulk crystal, with 5 atomic layers. The lowest 2 are held at the bulk's places. The modified layer is the lowest, in r²SCAN+rVV10 in our DFT code, of those that learned potentials proposed after 12,097 trial structures. A plasma leaves a layer that is less ordered, and often thicker. Its lattice is r²SCAN+rVV10's, from our DFT code. Its free atoms were relaxed in r²SCAN in VASP, to a largest force of 0.04 eV/Å.", "threshold_in_r²SCAN": {"eV": 3.33, "between_eV": [3.306, 3.488], "found": "where the spare energy vanishes, by interpolation", "the_Cl_leaves_just_above_it_as": "Cl", "ratio_to_the_frozen_removal_energy": 1.0}, "doubts": ["Some of these results are doubtful; see the notes after them."], "the_kicked_atoms": {"about": "In r²SCAN, before the kick. Bonds are judged by distance, up to 1.25 times the covalent radii's sum, but none is counted between a compound's cations, and only one for an H on a non-metal. Bader's charges scatter by about 0.1 e between like atoms.", "kicked_mass_Da": 35.5, "depth_of_the_Cl_under_the_highest_atom_Å": 0.0, "bonds_to_the_rest_Å": {"Cl–Mo": [2.38]}, "Bader_charges_e": {"the_kicked_Cl": -0.55, "mean_of_the_atoms_that_hold_it": {"Mo": 0.32}}}, "frozen_removal_energy": {"about": "The energy to take the kicked atoms far away with every atom frozen, theirs and the slab's, as single points on the r²SCAN structure. The slab and the free atoms are each neutral, and each the lowest that a few starting spins led to. The other methods start from r²SCAN's electronic states, and only rVV10 has long-range dispersion. Nothing relaxes, so it's more than a desorption energy.", "eV": {"r²SCAN": 3.33, "r²SCAN+rVV10": 3.55, "PBEsol": 3.64, "RPBE": 2.81}, "the_methods": "agree that it costs energy", "spread_eV": 0.84, "spread_%_of_r²SCAN's": 25.1, "moments_in_r²SCAN_μB": {"free Cl": 1, "the slab that is left": 0.0}}, "trials_in_r²SCAN": [{"kick_eV": 3.306, "outcome": "Cl comes clear, but would fall back", "after_fs": 115, "steps_calculated": 35, "highest_rise_Å": 2.99, "kinetic_energy_along_the_normal_eV": 0.52, "binding_that_remains_eV": 0.58, "spare_eV": -0.03, "gained_by_changes_of_spin_state_eV": 0.01, "drift_of_the_total_energy_%_of_the_kick": -1.0}, {"kick_eV": 3.488, "outcome": "Cl leaves", "after_fs": 119, "steps_calculated": 37, "highest_rise_Å": 3.22, "kinetic_energy_along_the_normal_eV": 0.64, "binding_that_remains_eV": 0.52, "spare_eV": 0.15, "gained_by_changes_of_spin_state_eV": 0.04, "drift_of_the_total_energy_%_of_the_kick": -0.9}, {"kick_eV": 4.956, "outcome": "Cl leaves", "after_fs": 79, "steps_calculated": 36, "highest_rise_Å": 3.2, "kinetic_energy_along_the_normal_eV": 2.06, "binding_that_remains_eV": 0.54, "spare_eV": 1.59, "gained_by_changes_of_spin_state_eV": 0.04, "drift_of_the_total_energy_%_of_the_kick": -1.4}], "the_slowest_flight_that_left": {"about": "In r²SCAN, after the kick of 3.488 eV. The rise, the kinetic energy and the pull are along the normal, for the centre of mass of the kicked atoms with any ligands that hung on them, less any that have broken away. Their moment is that within the PAW spheres, which hold only part of it.", "columns": ["fs", "rise_Å", "kinetic_energy_eV", "the_cell's_potential_energy_eV", "pull_back_eV_per_Å", "moment_μB"], "rows": [[13.78, 0.58, 2.81, 0.67, 1.59, 0.0], [25.92, 1.02, 2.14, 1.31, 1.42, 0.0], [43.0, 1.55, 1.49, 1.91, 1.02, 0.0], [63.5, 2.08, 1.04, 2.3, 0.67, 0.0], [83.49, 2.53, 0.8, 2.5, 0.46, 0.0], [110.01, 3.06, 0.67, 2.61, 0.23, 0.37]], "hardest_pull_eV_per_Å": 1.59, "at_a_rise_of_Å": 0.58, "as_Cl_comes_clear": {"angle_from_the_normal_deg": 0, "kinetic_energy_of_its_sideways_motion_eV": 0.0, "kinetic_energy_of_the_slab_eV": 0.18, "largest_move_of_an_atom_of_the_slab_Å": 0.3}}, "least_energy_of_a_particle_that_could_give_the_kick": {"about": "By the kinematics of one elastic head-on collision, from the r²SCAN threshold. They hold only for one direct hit from behind the atom, as by an electron that has crossed a thin foil, and aren't thresholds for a plasma's ions.", "an_ion_eV": {"He": 9.14, "Ne": 3.61, "Ar": 3.35, "Kr": 3.99, "Xe": 4.98}, "an_electron_keV": 51.3}, "tests_of_the_method": {"The frozen removal energy in r²SCAN on a shifted 4×4 mesh": {"eV": 3.33, "difference_eV": 0.01, "difference_%": 0.2}}, "structure": {"about": "In Å, with atoms counted from 0.", "cell": [[10.428, 0.0, 0.0], [-3.792, 8.044, 0.0], [0.0, 0.0, 25.2]], "symbols": ["Mo", "Mo", "Mo", "Mo", "Mo", "Mo", "Mo", "Mo", "Mo", "Mo", "Mo", "Mo", "Mo", "Mo", "Mo", "Mo", "Mo", "Mo", "Mo", "Mo", "Mo", "Mo", "Mo", "Mo", "Mo", "Mo", "Mo", "Mo", "Mo", "Mo", "Mo", "Mo", "Mo", "Mo", "Mo", "Mo", "Cl", "Cl", "Cl", "Mo", "Mo", "Mo", "Mo", "Mo", "Mo", "Mo", "Mo", "Mo", "Mo", "Mo", "Mo", "Cl", "Cl", "Cl", "Mo", "Mo", "Mo", "Mo", "Mo", "Mo", "Mo", "Mo", "Mo", "Mo", "Mo", "Mo", "Cl", "Cl", "Cl"], "positions": [[-0.474, 4.692, 2.0], [0.0, 7.373, 2.0], [1.422, 0.67, 2.0], [1.896, 3.352, 2.0], [2.37, 6.033, 2.0], [4.266, 2.011, 2.0], [4.74, 4.692, 2.0], [5.214, 7.373, 2.0], [6.636, 0.67, 2.0], [7.11, 3.352, 2.0], [-2.844, 6.033, 2.0], [-0.948, 2.011, 2.0], [0.948, 5.362, 4.223], [5.214, 0.0, 4.223], [2.844, 1.341, 4.223], [3.318, 4.022, 4.223], [3.792, 6.703, 4.223], [5.688, 2.681, 4.223], [6.162, 5.362, 4.223], [0.0, 0.0, 4.223], [8.058, 1.341, 4.223], [-1.896, 4.022, 4.223], [-1.422, 6.703, 4.223], [0.474, 2.681, 4.223], [2.37, 6.035, 6.461], [6.633, 0.671, 6.444], [4.268, 2.011, 6.463], [4.739, 4.689, 6.42], [3.791, 6.7, 8.644], [8.051, 1.338, 8.694], [5.685, 2.684, 8.66], [6.165, 5.372, 8.695], [5.201, 7.374, 10.87], [-0.961, 2.025, 10.873], [7.13, 3.368, 10.85], [-2.848, 6.023, 10.805], [4.738, 4.695, 13.253], [8.224, 4.671, 12.72], [-3.494, 7.418, 12.677], [7.11, 3.353, 6.461], [11.373, -2.01, 6.444], [9.008, -0.67, 6.463], [9.479, 2.008, 6.42], [8.531, 4.019, 8.644], [12.791, -1.343, 8.694], [10.425, 0.002, 8.66], [10.905, 2.69, 8.695], [9.941, 4.692, 10.87], [3.779, -0.657, 10.873], [11.87, 0.687, 10.85], [1.893, 3.342, 10.805], [9.478, 2.014, 13.253], [12.965, 1.988, 12.719], [1.246, 4.735, 12.677], [8.058, 8.716, 6.461], [12.321, 3.352, 6.444], [9.956, 4.692, 6.463], [10.427, 7.37, 6.42], [9.479, 9.382, 8.644], [13.739, 4.019, 8.694], [11.373, 5.365, 8.66], [11.853, 8.053, 8.695], [10.889, 10.055, 10.869], [4.727, 4.706, 10.873], [12.818, 6.049, 10.85], [2.84, 8.704, 10.805], [10.426, 7.375, 13.253], [13.913, 7.352, 12.72], [2.193, 10.099, 12.677]], "held_atoms": [0, 1, 2, 3, 4, 5, 6, 7, 8, 9, 10, 11, 12, 13, 14, 15, 16, 17, 18, 19, 20, 21, 22, 23], "kicked_atoms": [36], "direction_of_the_kick": [0, 0, 1], "moves_of_over_0.2_Å_by_the_end_of_the_trial_at_3.488_eV": {"Cl 36": [0.0, 0.0, 3.22], "Cl 67": [0.12, -0.23, 0.1], "Cl 68": [-0.11, 0.26, 0.1]}}, "notes_on_the_results": {"doubts": ["At 3.306 eV much binding remained where the trajectory stopped, 0.58 eV (18% of the kick). That usually means that the fragment still shares charge with the slab, which r²SCAN exaggerates. Any further loss to the slab is neglected."]}, "run_times": ["r²SCAN relaxation in VASP (69 atoms): 1,574 s on 32 vCPUs (AMD EPYC).", "single point in VASP (r²SCAN), 7 runs (68 to 69 atoms): 239 to 885 s each on 32 vCPUs (AMD EPYC, Intel Xeon).", "single points of a free atom or molecule in VASP, in several spin states (r²SCAN) (1 atoms): 31 s on 16 vCPUs (AMD EPYC).", "a leg of a r²SCAN trajectory in VASP, 6 runs (69 atoms): 2,556 to 5,785 s each on 32 vCPUs (AMD EPYC).", "single points in VASP (r²SCAN, r²SCAN+rVV10, PBEsol, RPBE), 2 runs (68 to 69 atoms): 430 to 1,396 s each on 32 vCPUs (AMD EPYC).", "single points of a free atom or molecule in VASP, in several spin states (r²SCAN, r²SCAN+rVV10, PBEsol, RPBE) (1 atoms): 41 s on 16 vCPUs (AMD EPYC).", "r²SCAN single point in VASP, with Bader's charges by critic2 (69 atoms): 206 s on 32 vCPUs (AMD EPYC)."]}